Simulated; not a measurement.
{"formula": "Na3EuBr6", "space_group": "R3", "property": "band gap", "method": {"name": "HSE06, without phonons or spin–orbit coupling", "program": "dft", "known_error": "We have no test on trivalent europium, whose empty 4f level may set the gap, and in our tests on three chalcogenides of divalent europium, whose gaps start from 4f levels, HSE06 was 1 to 1.5 eV narrower than the measured gap."}, "notes": ["The least direct gap is taken within one spin.", "HSE06 with spin–orbit coupling isn't set up here for magnets.", "Spin–orbit coupling, which is left out, splits a partly filled f shell, and may change this gap markedly.", "Coordinates of k are in the reciprocal axes of the conventional cell.", "The remaining notes are on the crystal's structure and ground state.", "r²SCAN puts Eu's filled 4f levels too high, which narrows the gap of a compound of divalent Eu or closes it, and its volume can be 5% too small. It also binds trivalent Eu too weakly, by about 0.6 eV for each Eu atom beyond its usual error, in our test against measurement.", "r²SCAN+rVV10 can choose the wrong magnetic order, or give one to a crystal that really has none."], "caution": "The crystal's structure or ground state is in some doubt; see the notes after the results.", "values": {"band_gap_eV": 1.48, "gap_type": "indirect", "valence_top_at": "Γ", "conduction_bottom_at": "zone-boundary point k = (0, 0.5, 1)", "least_direct_gap_eV": 1.56, "least_direct_gap_at": "Γ", "band_gap_with_spin_orbit_eV": null}, "structure": {"cell": {"a": 7.282, "c": 19.964}, "sites": [["Na", "3a", 0, 0, 0], ["Na", "3a", 0, 0, 0.1934], ["Na", "3a", 0, 0, 0.494], ["Eu", "3a", 0, 0, 0.687], ["Br", "9b", 0.002, 0.6947, 0.5959], ["Br", "9b", 0.0275, 0.3449, 0.7627]], "relaxed_in": "r²SCAN+rVV10", "starting_structure": "a guess, made by putting other elements into another crystal's structure, and relaxing or resizing it with learned potentials"}, "ground_state": {"method": "r²SCAN+rVV10", "program": "dft", "energy_above_hull_meV_per_atom": 49, "band_gap_eV": 0.14, "magnetic_order": "ferromagnetic", "kind_of_order_is_decided_in_this_method": false}, "notes_on_the_results": {"notes": ["Both edges belong to the majority spin.", "The remaining notes are on the crystal's structure and ground state.", "Its Eu has a moment of about 6 μB, which marks it as trivalent, or nearly so. The real trivalent ion has no moment in its ground state, since its orbital moment, which is left out here, cancels its spin. r²SCAN+rVV10 also puts its one empty majority-spin 4f level at or just above the Fermi level, which closes any real gap or makes it far too narrow.", "The magnetic order is undecided, since the lowest states are too close to rank with confidence. The spins lie 7.2 Å or more apart and hardly couple, so they would be paramagnetic at all but the lowest temperatures.", "A distortion to a lower symmetry strains the crystal by up to 1.5% and shifts atoms by up to 0.05 Å, which is averaged out in the structure that is given."]}, "run_times": {"this_property": ["HSE06 single point with band energies (10 atoms, 3×3×3 k-mesh, bands at 9 k-points, spin-polarised): 29 s on 16 vCPUs (AMD EPYC)."]}}